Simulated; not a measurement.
{"formula": "AcGaWO6", "space_group": "P312", "property": "effective masses", "method": {"name": "r²SCAN without spin–orbit coupling or phonons, as the bare bands' conductivity masses, averaged over each edge's carriers at 300 K", "program": "The DFT code and BoltzTraP2 26.3.1", "known_error": "In our tests against HSE06 with spin–orbit coupling, r²SCAN's mean masses were 8% off for the electrons of 12 semiconductors and 13% off for the holes of nine, which were mostly too light."}, "notes": ["A carrier's mass is the harmonic mean over directions.", "The distance to the next band is the least at one k-point, among the states within 0.1 eV of the edge.", "Spin–orbit coupling on its heavy atoms can change the masses markedly.", "Coordinates of k are in the reciprocal axes of the conventional cell.", "The remaining notes are on the crystal's structure and ground state.", "In a wide-gap oxide of Ti, V, Nb, Ta, Mo or W, the gap in r²SCAN is typically 0 to 15% below the measured edge of absorption, by our tests.", "With spin–orbit coupling a gap in r²SCAN is usually too narrow, so it needn't be nearer the real one than the gap without."], "values": {"electron_mass_mₑ": 1.0, "electron_masses_by_direction_mₑ": {"in the ab plane": 0.79, "along c": 2.4}, "electron_density_of_states_mass_mₑ": 1.1, "effective_density_of_conduction_states_at_300_K_per_cm3": 2.8e+19, "conduction_bottom_at": "Γ", "distance_to_the_next_conduction_band_eV": 0.83, "hole_mass_mₑ": 1.9, "hole_masses_by_direction_mₑ": {"in the ab plane": 2.2, "along c": 1.4}, "hole_density_of_states_mass_mₑ": 5.7, "effective_density_of_valence_states_at_300_K_per_cm3": 3.4e+20, "valence_top_at": "near k = (0.13, 0.12, 0.08)", "distance_to_the_next_valence_band_eV": 0.07}, "structure": {"cell": {"a": 5.191, "c": 5.333}, "sites": [["Ga", "1a", 0, 0, 0], ["Ac", "1d", "1/3", "2/3", 0.5], ["W", "1e", "2/3", "1/3", 0], ["O", "6l", 0.3415, 0.0556, 0.2052]], "relaxed_in": "r²SCAN", "starting_structure": "a calculated one from the Alexandria database"}, "ground_state": {"method": "r²SCAN", "program": "dft", "energy_above_hull_meV_per_atom": 64, "magnetic_order": "none"}, "run_times": {"this_property": ["r²SCAN single point with band energies, 4 runs (9 atoms, 81 k-points): from 10 s (bands at 3 k-points) to 52 s (bands at 205 k-points) on 4 vCPUs (Intel Xeon), summing to 1.8 min.", "r²SCAN single point with band energies, 3 runs (9 atoms, 81 k-points): from 9 s (bands at 257 k-points) to 14 s (bands at 320 k-points) on 16 vCPUs, summing to 36 s.", "BoltzTraP2, band interpolation and Boltzmann transport (9 atoms, 4 bands, 494 irreducible k-points): 41 s on 4 vCPUs (AMD EPYC).", "Together these used 19 vCPU-minutes."]}}